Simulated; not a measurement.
{"material": "amorphous Al₂Si₂O₇ on monolayer MoSe₂", "family": "amorphous insulators on monolayer channels", "design": {"channel": "MoSe2", "host": "Si", "guest": "Al", "share": 0.5, "nitrogen": 0}, "what": "one cell of amorphous Al₂Si₂O₇", "formula": "Al22O77Si22", "method": "Quenched from the melt with the learned potential PET-MAD, which also gave the vibrations, and relaxed with its cell in r²SCAN (our DFT code). The gap with vibrations is from one snapshot, so its difference from the gap at rest is noisy. A gap is at Γ. It passes over one filled level for every 20 anions, and up to as many empty ones that are spread over fewer than ten atoms. The optical permittivity is from r²SCAN in VASP.", "check_against_measurements": {"summary": "This method failed its check, against 20 barriers for holes by photoemission on MoS₂ and WS₂ of one or more layers. A change of insulator was 1.31 eV off (root mean square), where 0.5 was allowed and predicting no change gives 1.28. The values were 1.0 eV off, and the worst, one each of TiO₂ and ZnO, 2.5 eV. Three changes of channel on silica were 0.95 eV off, against 0.57. Six conduction edges by internal photoemission were from 0.4 eV too low to 1.4 eV too high. These figures are from before hydrogen was tethered to the anions in the melt. The channel's gap, which the barrier for electrons subtracts, is unchecked, as are the density, the permittivity and the bonds.", "properties": {}}, "caveats": ["By our own rule, a cell is partly crystallised if its cations' strongest Bragg peak is over half a perfect crystal's. Glassy ones have 0.15 to 0.4 of it, and some lie between.", "The hybrid's gaps of these glasses can miss those of real films by about 2 eV either way. Silica's is 9.9 eV against a measured 8.9 (Afanas'ev and Stesmans, 2000)."], "quench_ps": 13.8, "partly_crystallised": false, "density_g_cm3": 2.424, "optical_permittivity_zz": 2.271, "gap_ev": {"r2scan": 4.987, "hse06": 6.086, "dielectric_dependent_pbe0": 8.791, "dielectric_dependent_pbe0_with_vibrations": 8.615}, "cations": {"Al": {"anions_around": 4.136, "median_bond_angstrom": 1.774}, "Si": {"anions_around": 4.0, "median_bond_angstrom": 1.614}}, "largest_force_left_ev_angstrom": 0.031, "structure_from_learned_potential": {"lattice_angstrom": [[11.835, 0.0, 0.0], [0.0, 11.835, 0.0], [0.0, 0.0, 11.835]], "sites_fractional": [["O", 0.2034, 0.8318, 0.4268], ["Al", 0.1218, 0.5849, 0.9437], ["Si", 0.2019, 0.4149, 0.7767], ["Al", 0.204, 0.965, 0.8358], ["Si", 0.6311, 0.5346, 0.9883], ["O", 0.2128, 0.0861, 0.7402], ["O", 0.299, 0.1929, 0.9212], ["O", 0.9121, 0.8171, 0.3924], ["O", 0.6953, 0.1142, 0.4222], ["Si", 0.204, 0.6939, 0.4242], ["O", 0.2797, 0.0258, 0.5108], ["Si", 0.0175, 0.2909, 0.5224], ["O", 0.3298, 0.9777, 0.9071], ["O", 0.4476, 0.7523, 0.6289], ["Si", 0.7987, 0.2539, 0.9336], ["Al", 0.6946, 0.3249, 0.6924], ["O", 0.8249, 0.6384, 0.841], ["Al", 0.5357, 0.6319, 0.3028], ["O", 0.9564, 0.0139, 0.7561], ["Si", 0.4244, 0.6442, 0.5478], ["O", 0.9269, 0.5512, 0.6134], ["O", 0.3571, 0.2127, 0.6219], ["O", 0.7037, 0.0473, 0.719], ["O", 0.6431, 0.5121, 0.2837], ["O", 0.2448, 0.6548, 0.3018], ["O", 0.8635, 0.578, 0.3883], ["Si", 0.843, 0.9312, 0.4027], ["O", 0.449, 0.5559, 0.2167], ["Si", 0.5276, 0.4478, 0.1978], ["O", 0.4732, 0.9414, 0.3788], ["O", 0.7677, 0.3866, 0.4175], ["O", 0.7394, 0.227, 0.5866], ["Si", 0.6174, 0.0854, 0.0358], ["O", 0.9338, 0.7947, 0.6995], ["O", 0.2545, 0.3328, 0.3121], ["O", 0.6269, 0.6511, 0.0641], ["O", 0.0995, 0.0831, 0.9087], ["O", 0.538, 0.2972, 0.6737], ["Al", 0.1153, 0.3628, 0.2933], ["Si", 0.661, 0.9569, 0.809], ["O", 0.5276, 0.0865, 0.576], ["O", 0.6617, 0.7025, 0.6852], ["Si", 0.5715, 0.8057, 0.643], ["Al", 0.7776, 0.2418, 0.4353], ["Si", 0.1862, 0.1767, 0.8475], ["O", 0.0912, 0.4748, 0.1998], ["Al", 0.7978, 0.7407, 0.747], ["Al", 0.6922, 0.0815, 0.5734], ["Si", 0.1645, 0.958, 0.4577], ["O", 0.8871, 0.0301, 0.3139], ["O", 0.7289, 0.3131, 0.8343], ["O", 0.1153, 0.0385, 0.3588], ["O", 0.6054, 0.7568, 0.2573], ["Al", 0.953, 0.9366, 0.6348], ["O", 0.4697, 0.1157, 0.7968], ["O", 0.577, 0.5514, 0.8659], ["Si", 0.8696, 0.5321, 0.9082], ["Al", 0.9833, 0.5429, 0.4802], ["O", 0.6269, 0.8561, 0.5305], ["O", 0.8387, 0.9718, 0.5363], ["O", 0.4823, 0.1135, 0.0207], ["O", 0.1845, 0.6495, 0.0548], ["Al", 0.0005, 0.1257, 0.3355], ["Al", 0.1598, 0.6193, 0.1914], ["O", 0.7996, 0.6647, 0.2093], ["Al", 0.8399, 0.8739, 0.9686], ["Al", 0.4263, 0.0553, 0.4518], ["O", 0.3223, 0.4069, 0.7204], ["O", 0.7015, 0.1849, 0.0016], ["O", 0.902, 0.1934, 0.8646], ["O", 0.1317, 0.2244, 0.5421], ["O", 0.4789, 0.3387, 0.2585], ["O", 0.9336, 0.2059, 0.4507], ["Si", 0.976, 0.455, 0.6946], ["O", 0.2922, 0.6407, 0.5179], ["Si", 0.6984, 0.7333, 0.1471], ["Al", 0.9076, 0.702, 0.3066], ["O", 0.5728, 0.4367, 0.0703], ["O", 0.8714, 0.3067, 0.0389], ["O", 0.6347, 0.9892, 0.9376], ["O", 0.0412, 0.4022, 0.4345], ["O", 0.9718, 0.5501, 0.0031], ["Al", 0.2325, 0.1391, 0.6001], ["O", 0.9615, 0.8046, 0.9268], ["Al", 0.4201, 0.3888, 0.6143], ["Al", 0.8803, 0.2921, 0.1815], ["O", 0.4074, 0.3878, 0.4681], ["Al", 0.9597, 0.5376, 0.1507], ["O", 0.9493, 0.3343, 0.6304], ["Al", 0.5905, 0.8604, 0.3828], ["O", 0.0131, 0.6651, 0.2131], ["O", 0.8922, 0.0099, 0.979], ["O", 0.0778, 0.6465, 0.447], ["O", 0.7604, 0.86, 0.8327], ["Si", 0.7767, 0.4834, 0.327], ["O", 0.1333, 0.8538, 0.7868], ["O", 0.477, 0.5392, 0.6254], ["Si", 0.9558, 0.0714, 0.8773], ["O", 0.7873, 0.2179, 0.2671], ["O", 0.1123, 0.4667, 0.686], ["O", 0.0757, 0.9584, 0.5601], ["O", 0.6455, 0.0482, 0.162], ["Si", 0.0269, 0.7733, 0.8128], ["O", 0.7553, 0.8351, 0.0815], ["O", 0.4014, 0.1787, 0.383], ["O", 0.5035, 0.6679, 0.4379], ["Al", 0.6039, 0.5585, 0.7203], ["O", 0.0179, 0.2504, 0.2465], ["O", 0.1401, 0.2887, 0.7955], ["Al", 0.7292, 0.0755, 0.2783], ["O", 0.5586, 0.8883, 0.7497], ["O", 0.9256, 0.4445, 0.8202], ["O", 0.7631, 0.4953, 0.985], ["Si", 0.4766, 0.1723, 0.6735], ["O", 0.7208, 0.9217, 0.3395], ["Si", 0.3815, 0.3095, 0.3585], ["Si", 0.3989, 0.0957, 0.9152], ["O", 0.1986, 0.4715, 0.8978], ["O", 0.0701, 0.6471, 0.8206], ["O", 0.8591, 0.4427, 0.2187], ["O", 0.6958, 0.4659, 0.6637]]}, "structure_after_r2scan": {"lattice_angstrom": [[11.637, -0.06, -0.058], [-0.06, 12.477, 0.11], [-0.058, 0.11, 11.529]], "sites_fractional": [["O", 0.1894, 0.8333, 0.4356], ["Al", 0.1326, 0.5822, 0.9419], ["Si", 0.2006, 0.4058, 0.7837], ["Al", 0.1975, 0.9744, 0.8503], ["Si", 0.6309, 0.5437, 0.99], ["O", 0.2045, 0.0878, 0.7492], ["O", 0.299, 0.1906, 0.9291], ["O", 0.9249, 0.8193, 0.3569], ["O", 0.7002, 0.1114, 0.4268], ["Si", 0.1936, 0.7016, 0.4293], ["O", 0.2885, 0.0268, 0.499], ["Si", 0.0138, 0.2871, 0.5229], ["O", 0.3281, 0.9855, 0.9186], ["O", 0.4462, 0.7463, 0.6356], ["Si", 0.7985, 0.2521, 0.9289], ["Al", 0.6823, 0.3323, 0.6885], ["O", 0.8338, 0.6352, 0.8302], ["Al", 0.5296, 0.6371, 0.3033], ["O", 0.96, 0.0138, 0.7587], ["Si", 0.413, 0.6451, 0.5552], ["O", 0.9248, 0.5352, 0.6083], ["O", 0.3372, 0.202, 0.622], ["O", 0.7121, 0.041, 0.7091], ["O", 0.6411, 0.5178, 0.285], ["O", 0.2428, 0.6684, 0.3066], ["O", 0.8643, 0.57, 0.3833], ["Si", 0.859, 0.9253, 0.3884], ["O", 0.4433, 0.5596, 0.2174], ["Si", 0.5245, 0.4587, 0.2005], ["O", 0.4837, 0.9582, 0.3718], ["O", 0.7644, 0.3818, 0.4105], ["O", 0.7259, 0.2383, 0.5839], ["Si", 0.6229, 0.0808, 0.0317], ["O", 0.9446, 0.7985, 0.7042], ["O", 0.2558, 0.3259, 0.3154], ["O", 0.6235, 0.655, 0.0632], ["O", 0.0961, 0.0868, 0.9214], ["O", 0.5255, 0.2973, 0.6755], ["Al", 0.1171, 0.359, 0.2943], ["Si", 0.6651, 0.9543, 0.8011], ["O", 0.5206, 0.0983, 0.578], ["O", 0.6652, 0.7037, 0.686], ["Si", 0.5724, 0.7994, 0.6384], ["Al", 0.7715, 0.2428, 0.4292], ["Si", 0.1832, 0.1768, 0.8541], ["O", 0.0998, 0.4719, 0.204], ["Al", 0.8038, 0.7452, 0.7496], ["Al", 0.6765, 0.1032, 0.5781], ["Si", 0.1704, 0.9594, 0.4563], ["O", 0.8911, 0.0349, 0.3071], ["O", 0.729, 0.3144, 0.8295], ["O", 0.1108, 0.0354, 0.3587], ["O", 0.5993, 0.7594, 0.2579], ["Al", 0.9698, 0.9355, 0.6392], ["O", 0.467, 0.12, 0.7991], ["O", 0.5774, 0.5587, 0.8636], ["Si", 0.872, 0.5336, 0.9049], ["Al", 0.986, 0.5337, 0.4752], ["O", 0.6229, 0.8377, 0.5174], ["O", 0.8713, 0.9487, 0.5247], ["O", 0.487, 0.1107, 0.0265], ["O", 0.1997, 0.6395, 0.0556], ["Al", 0.0014, 0.1292, 0.3378], ["Al", 0.1664, 0.6144, 0.1943], ["O", 0.7955, 0.6698, 0.2107], ["Al", 0.8423, 0.8728, 0.9715], ["Al", 0.4315, 0.0647, 0.4435], ["O", 0.3219, 0.3963, 0.7258], ["O", 0.7035, 0.1794, 0.9952], ["O", 0.899, 0.1856, 0.8648], ["O", 0.1247, 0.2156, 0.5369], ["O", 0.4794, 0.3509, 0.2586], ["O", 0.9266, 0.2074, 0.4501], ["Si", 0.9728, 0.4445, 0.6938], ["O", 0.2765, 0.6494, 0.5313], ["Si", 0.695, 0.7355, 0.1469], ["Al", 0.9134, 0.6941, 0.3027], ["O", 0.5709, 0.4491, 0.0708], ["O", 0.8689, 0.3087, 0.0347], ["O", 0.6353, 0.9916, 0.9292], ["O", 0.0413, 0.3971, 0.4353], ["O", 0.9803, 0.5462, 0.9981], ["Al", 0.2169, 0.1207, 0.5976], ["O", 0.9595, 0.7964, 0.9356], ["Al", 0.4229, 0.3996, 0.6194], ["Al", 0.8763, 0.2938, 0.1816], ["O", 0.4094, 0.3855, 0.4722], ["Al", 0.9672, 0.5267, 0.1482], ["O", 0.9477, 0.3277, 0.6344], ["Al", 0.5936, 0.8703, 0.3716], ["O", 0.015, 0.6492, 0.2072], ["O", 0.8925, 0.0028, 0.9819], ["O", 0.0661, 0.6476, 0.4429], ["O", 0.7632, 0.86, 0.8305], ["Si", 0.775, 0.4805, 0.3245], ["O", 0.1364, 0.8613, 0.8048], ["O", 0.466, 0.5437, 0.6332], ["Si", 0.9532, 0.07, 0.8807], ["O", 0.7828, 0.2167, 0.2655], ["O", 0.1112, 0.4583, 0.6897], ["O", 0.1019, 0.978, 0.5771], ["O", 0.6556, 0.0432, 0.1597], ["Si", 0.0354, 0.7741, 0.8231], ["O", 0.7478, 0.8353, 0.0791], ["O", 0.4163, 0.1872, 0.3791], ["O", 0.4874, 0.6575, 0.4398], ["Al", 0.6046, 0.565, 0.7168], ["O", 0.0176, 0.2526, 0.2474], ["O", 0.1366, 0.2865, 0.807], ["Al", 0.7357, 0.0741, 0.2805], ["O", 0.563, 0.8877, 0.7378], ["O", 0.9191, 0.4424, 0.821], ["O", 0.7648, 0.5058, 0.9879], ["Si", 0.4604, 0.1786, 0.6737], ["O", 0.7281, 0.9253, 0.3362], ["Si", 0.3867, 0.3108, 0.3608], ["Si", 0.3982, 0.0978, 0.9212], ["O", 0.1974, 0.4662, 0.9029], ["O", 0.0858, 0.6566, 0.8222], ["O", 0.8582, 0.4402, 0.2141], ["O", 0.6798, 0.466, 0.6566]]}, "run_times": ["r²SCAN and HSE06 on the channel in our DFT code, 2 runs (3 to 12 atoms): 10 to 58 s each on 16 vCPUs (AMD EPYC).", "melt, quench and vibrations of the glass with PET-MAD, 6 runs (121 atoms): 1,973 to 2,787 s each on 4 vCPUs (AMD EPYC).", "r²SCAN relaxation of the glass in our DFT code, 6 runs (121 atoms): 88 to 274 s each on 16 vCPUs (AMD EPYC).", "levels of the glass in our DFT code, once with HSE06 and twice with dielectric-dependent PBE0, 6 runs (121 atoms): 221 to 248 s each on 16 vCPUs (AMD EPYC).", "melt and quench of the film with PET-MAD, 16 runs (155 atoms): 986 to 2,612 s each on 4 vCPUs (AMD EPYC, Intel Xeon).", "relaxation of the sheet on the film with PET-MAD and D3, 16 runs (191 atoms): 326 to 920 s each on 4 vCPUs (AMD EPYC, Intel Xeon).", "r²SCAN+rVV10 relaxation of the stack in our DFT code, 16 runs (191 atoms): 73 to 183 s each on 16 vCPUs (AMD EPYC, Intel Xeon)."]}